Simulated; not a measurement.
{"material": "HfSi on AlAs(001)", "family": "semiconductors under one contact", "design": {"semiconductor": "AlAs", "face": "(001)", "contact": "HfSi"}, "name": "HfSi on AlAs(001)", "semiconductor": "AlAs", "semiconductor_face": "(001)", "contact": "HfSi", "contact_structure": "FeB type", "contact_space_group": "Pnma", "spin": "none, so any magnetic order is left out", "terminating_element": null, "segregated_element": null, "method": "Periodic cells of alternating semiconductor and contact, each with two interfaces and its own orientation of the contact, which takes the strain. The learned potential PET-MAD chose each cell's endings and arrangement. Our DFT code then relaxed all but the semiconductor's middle in r²SCAN (PAW, 480 eV). A barrier joins r²SCAN's Fermi level to the bulk's HSE06 band edges through the electrostatic potential in that middle, with spin–orbit coupling in the valence edge. It and the interface energy are means of the cell's two interfaces. The interface energy is against the bulk semiconductor and the strained contact, whose strain energy is the learned potential's, at the chemical potentials given, which are in the middle of any range that is left free, and against the pure element for any added atoms. That with no reservoir has each cell at the potentials that favour it least, of those that the two crystals allow. A relaxation has settled once its forces are under 0.12 eV/Å and the next step promises under 0.03 eV, or once they are under 0.35 eV/Å and two steps have gained under 0.03 eV.", "check_against_measurements": {"summary": "The calculated electron barriers were compared with 84 published values, for cleanly laid metals and a few silicides on 16 semiconductors, and their difference between two semiconductors under one contact was 0.42 eV off (root mean square), or 0.38 eV without two partly finished cases. Diamond, SiC, GaN and ZnO were then set aside, as their barriers had been 0.6 to 1.2 eV off in separate checks of changing the contact, and on the other eleven it was 0.30 eV off, against 0.58 eV for predicting none, with barriers that were 0.16 eV too low on average, and nearly 0.4 eV on ZnS, ZnTe and CdTe. The difference between two contacts on one III–V crystal was worse than predicting none, and so was that between two nitrides or other such compounds on Si or Ge. On Ge, counting a later comparison, six of the seven contacts that were calculated under 0.35 eV measure 0.49 to 0.60. The ordered alloys, InAs, GaSb, AlSb, AlP, BP, BAs, BeTe, CdSe, the polar faces of CdS, compound contacts on any of these but Si and Ge, hole barriers, interface energies and the effect of changing the face are unchecked.", "properties": {"electron barrier": {"bar": "missed, with an error in a change of 0.42 eV, against a bar of 0.40 and 1.50 for predicting no change, once two partly finished cases are counted", "least_change_taken_as_resolved": "0.45 eV"}}, "failed": {"a barrier's change between two contacts on one III–V crystal": "an error in a change of 0.22 eV, against a bar of 0.40 and 0.17 for predicting no change", "a barrier's change between two nitrides or other such compounds on Si or Ge": "an error in a change of 0.36 eV, against a bar of 0.40 and 0.26 for predicting no change"}}, "notes": ["with one cell, the barrier is that of the arrangement found, and another search could give a different one", "arsenic's chemical potential is against its layers as r²SCAN relaxed them, which lie much further apart than in grey arsenic", "every interface is clean and at 0 K; the search lets the outer 3 to 4 Å of each crystal mix, which for a reactive metal can take up most or all of the contact, as that may be only 11 Å thick", "the search is short and can miss the lowest arrangement, and the barriers have no image lowering or band bending", "the k-mesh is shifted to leave out the zone's centre, so states at a band's very edge aren't sampled; a negative barrier means that the Fermi level lies in the band, and its size is rough", "VASP supplied the band edges' small steps from the k-mesh to the true extrema, and the spin–orbit shift"], "caution": "Some of these results are doubtful; see the notes after them.", "electron_barrier_eV": 1.02, "hole_barrier_eV": 0.97, "hse06_band_gap_eV": 1.99, "interface_energy_J_per_m2": 1.17, "interface_energy_with_no_reservoir_J_per_m2": 2.36, "values_are": "means over the cells", "cells_without_a_result": 0, "barrier_standard_error_eV": 0.14, "barrier_standard_error_is": "from the 0.14 eV by which such a contact's cells usually scatter", "chemical_potentials_against_the_elements_eV": {"Al": -0.63, "As": -0.63, "Hf": -0.86, "Si": -0.86}, "cells": [{"contact_face": "(100)", "contact_strains_percent": [3.0, -4.8], "area_angstrom2": 96.7, "formula": "Al48As56Hf41Si30", "electron_barrier_eV": 1.02, "hole_barrier_eV": 0.97, "interface_energy_J_per_m2": 1.17, "rough_electron_barriers_at_the_semiconductors_upper_and_lower_faces_from_the_field_in_its_middle_eV": [0.91, 1.14], "k_mesh": [4, 4, 1], "largest_force_eV_per_angstrom": 0.113, "relaxation_settled": true, "thickest_mixed_layer_angstrom": 0.9, "contact_atoms": 71, "contact_atoms_over_3.6_angstrom_from_the_semiconductors": 50, "structure_from_the_learned_potential": {"lattice_angstrom": [[4.014, 8.028, 0.0], [-8.028, 8.028, 0.0], [0.547, -5.228, 37.426]], "species": ["Si", "Si", "Si", "Si", "Si", "Si", "Si", "Si", "Si", "Si", "Hf", "Hf", "Hf", "Hf", "Hf", "Hf", "Hf", "Hf", "Hf", "Hf", "As", "As", "As", "As", "As", "As", "As", "Al", "Al", "Al", "Al", "Al", "Al", "As", "As", "As", "As", "As", "As", "Al", "Al", "Al", "Al", "Al", "Al", "As", "As", "As", "As", "As", "As", "Al", "Al", "Al", "Al", "Al", "Al", "As", "As", "As", "As", "As", "As", "Al", "Al", "Al", "Al", "Al", "Al", "As", "As", "As", "As", "As", "As", "Al", "Al", "Al", "Al", "Al", "Al", "As", "As", "As", "As", "As", "As", "Al", "Al", "Al", "Al", "Al", "Al", "As", "As", "As", "As", "As", "As", "Al", "Al", "Al", "Al", "Al", "Al", "As", "As", "As", "As", "As", "As", "Al", "Al", "Al", "Al", "Al", "As", "As", "Al", "Hf", "As", "As", "As", "As", "As", "Hf", "Hf", "Hf", "Hf", "Hf", "Hf", "Hf", "Hf", "Hf", "Hf", "Si", "Si", "Si", "Si", "Si", "Si", "Si", "Si", "Si", "Si", "Hf", "Hf", "Hf", "Hf", "Hf", "Hf", "Hf", "Hf", "Hf", "Hf", "Si", "Si", "Si", "Si", "Si", "Si", "Si", "Si", "Si", "Si", "Hf", "Hf", "Hf", "Hf", "Hf", "Hf", "Hf", "Hf", "Hf", "Hf"], "cartesian_positions_angstrom": [[-2.995, 7.694, -15.438], [0.227, 9.263, -15.439], [-2.212, 14.083, -15.416], [-0.589, 2.853, -15.42], [-5.401, 12.442, -15.383], [-2.86, 3.331, -14.782], [-4.48, 14.567, -14.77], [-2.008, 9.801, -14.763], [0.368, 4.95, -14.762], [-5.234, 8.162, -14.713], [-3.982, 5.645, -14.015], [-0.79, 7.269, -13.989], [2.439, 8.859, -13.966], [-6.426, 10.428, -13.896], [-3.189, 12.066, -13.88], [-1.235, 4.096, -12.848], [-6.88, 7.206, -12.836], [-3.477, 8.898, -12.823], [-0.348, 10.445, -12.735], [1.995, 5.656, -12.724], [0.801, 8.029, -12.038], [-2.493, 6.505, -12.028], [-1.423, 12.914, -11.986], [-4.747, 11.061, -11.881], [-0.062, 1.64, -11.834], [-4.268, 14.314, -10.884], [0.287, 4.73, -10.826], [1.549, 10.078, -10.408], [-1.657, 10.021, -10.246], [-6.335, 10.386, -10.089], [-2.154, 13.887, -9.793], [-1.655, 5.94, -9.781], [1.821, 6.042, -9.493], [-5.945, 8.132, -8.752], [-1.905, 8.093, -8.615], [-2.1, 3.889, -8.554], [1.945, 8.26, -8.558], [-2.034, 11.851, -8.502], [-5.988, 11.992, -8.236], [-7.989, 8.069, -7.23], [-3.979, 8.042, -7.225], [-0.021, 12.034, -7.088], [0.0, 8.095, -7.063], [-0.103, 3.977, -7.052], [-3.942, 11.975, -6.963], [-0.004, 1.963, -5.672], [-0.015, 6.035, -5.691], [-0.008, 10.065, -5.634], [-4.02, 6.054, -5.73], [-3.998, 9.947, -5.647], [-3.996, 14.092, -5.723], [-2.007, 14.048, -4.257], [-6.021, 10.034, -4.257], [2.007, 6.021, -4.257], [-2.007, 2.007, -4.257], [-2.007, 6.021, -4.257], [-2.007, 10.034, -4.257], [-6.021, 8.028, -2.838], [2.007, 4.014, -2.838], [2.007, 8.028, -2.838], [-2.007, 4.014, -2.838], [-2.007, 8.028, -2.838], [-2.007, 12.041, -2.838], [-4.014, 4.014, -1.419], [-4.014, 8.028, -1.419], [-4.014, 12.041, -1.419], [0.0, 0.0, -1.419], [0.0, 4.014, -1.419], [0.0, 8.028, -1.419], [-4.014, 6.021, 0.0], [-4.014, 10.034, 0.0], [-4.014, 14.048, 0.0], [0.0, 2.007, 0.0], [0.0, 6.021, 0.0], [0.0, 10.034, 0.0], [2.007, 10.034, 1.419], [-2.007, 6.021, 1.419], [-2.007, 10.034, 1.419], [-6.021, 6.021, 1.419], [-6.021, 10.034, 1.419], [2.007, 6.021, 1.419], [-2.007, 4.014, 2.838], [-2.007, 8.028, 2.838], [-2.007, 12.041, 2.838], [-6.021, 8.028, 2.838], [2.007, 4.014, 2.838], [2.007, 8.028, 2.838], [0.0, 0.0, 4.257], [0.0, 4.014, 4.257], [0.0, 8.028, 4.257], [-4.014, 4.014, 4.257], [-4.014, 8.028, 4.257], [-4.014, 12.041, 4.257], [-0.046, 1.99, 5.671], [0.041, 6.045, 5.682], [-0.002, 10.022, 5.668], [-4.026, 6.038, 5.671], [-3.973, 10.028, 5.694], [-4.018, 14.036, 5.74], [-6.038, 10.018, 7.01], [-1.991, 6.183, 7.029], [1.964, 10.032, 7.125], [-1.983, 14.005, 7.137], [-1.95, 10.013, 7.139], [1.996, 5.987, 7.19], [-2.164, 4.173, 8.304], [-5.817, 8.071, 8.501], [1.797, 3.866, 8.545], [-2.041, 11.972, 8.576], [1.954, 8.024, 8.607], [-1.886, 8.065, 8.659], [-7.871, 7.908, 9.682], [-4.175, 11.808, 9.853], [-0.376, 3.806, 9.871], [-4.025, 4.114, 9.992], [-3.886, 8.336, 10.065], [-2.446, 2.455, 10.959], [-4.185, 13.9, 10.991], [-1.145, 7.876, 11.113], [1.79, 7.783, 11.331], [-4.078, 6.234, 11.397], [0.075, 5.55, 11.536], [-4.414, 10.38, 11.95], [0.264, 0.811, 12.077], [-1.389, 11.934, 12.222], [-0.835, 3.236, 12.95], [-2.449, 14.446, 12.961], [2.373, 4.872, 12.977], [-0.049, 9.74, 13.027], [-3.297, 8.125, 13.046], [-0.436, 6.6, 13.978], [-6.102, 9.714, 14.004], [-3.686, 4.961, 14.067], [-2.957, 11.306, 14.148], [2.696, 8.135, 14.196], [0.799, 3.972, 14.926], [-4.046, 13.651, 14.945], [-4.864, 7.22, 14.959], [-2.437, 2.458, 14.958], [-1.642, 8.861, 14.979], [-1.453, 4.576, 15.48], [1.696, 6.103, 15.543], [-7.102, 7.741, 15.571], [-0.691, 10.983, 15.576], [-3.928, 9.32, 15.599], [-2.653, 6.858, 16.478], [-5.07, 11.668, 16.505], [0.55, 8.474, 16.503], [-1.852, 13.286, 16.504], [-0.244, 2.046, 16.493], [-3.038, 3.671, 17.541], [-5.472, 8.451, 17.581], [0.147, 5.25, 17.548], [-2.256, 10.076, 17.569], [3.354, 6.857, 17.546], [-4.302, 6.144, 18.495], [1.314, 2.931, 18.494], [-1.104, 7.755, 18.491], [-3.5, 12.571, 18.5], [2.109, 9.368, 18.494], [-2.042, 5.633, 19.087], [-4.446, 10.448, 19.094], [1.166, 7.237, 19.076], [-1.229, 12.052, 19.094], [0.358, 0.809, 19.083], [-3.301, 8.122, 20.026], [2.331, 4.92, 20.006], [-0.084, 9.737, 20.016], [-6.495, 6.523, 20.022], [-0.879, 3.322, 20.003], [-3.682, 4.91, 21.101], [-6.095, 9.719, 21.073], [-0.486, 6.527, 21.076], [-2.878, 11.334, 21.101], [2.731, 8.122, 21.075]]}, "structure_relaxed_in_r2scan": {"lattice_angstrom": [[4.014, 8.028, 0.0], [-8.028, 8.028, 0.0], [0.556, -5.224, 37.383]], "species": ["Si", "Si", "Si", "Si", "Si", "Si", "Si", "Si", "Si", "Si", "Hf", "Hf", "Hf", "Hf", "Hf", "Hf", "Hf", "Hf", "Hf", "Hf", "As", "As", "As", "As", "As", "As", "As", "Al", "Al", "Al", "Al", "Al", "Al", "As", "As", "As", "As", "As", "As", "Al", "Al", "Al", "Al", "Al", "Al", "As", "As", "As", "As", "As", "As", "Al", "Al", "Al", "Al", "Al", "Al", "As", "As", "As", "As", "As", "As", "Al", "Al", "Al", "Al", "Al", "Al", "As", "As", "As", "As", "As", "As", "Al", "Al", "Al", "Al", "Al", "Al", "As", "As", "As", "As", "As", "As", "Al", "Al", "Al", "Al", "Al", "Al", "As", "As", "As", "As", "As", "As", "Al", "Al", "Al", "Al", "Al", "Al", "As", "As", "As", "As", "As", "As", "Al", "Al", "Al", "Al", "Al", "As", "As", "Al", "Hf", "As", "As", "As", "As", "As", "Hf", "Hf", "Hf", "Hf", "Hf", "Hf", "Hf", "Hf", "Hf", "Hf", "Si", "Si", "Si", "Si", "Si", "Si", "Si", "Si", "Si", "Si", "Hf", "Hf", "Hf", "Hf", "Hf", "Hf", "Hf", "Hf", "Hf", "Hf", "Si", "Si", "Si", "Si", "Si", "Si", "Si", "Si", "Si", "Si", "Hf", "Hf", "Hf", "Hf", "Hf", "Hf", "Hf", "Hf", "Hf", "Hf"], "cartesian_positions_angstrom": [[-3.003, 7.693, -15.446], [0.216, 9.264, -15.461], [-2.22, 14.091, -15.428], [-0.608, 2.837, -15.424], [-5.421, 12.439, -15.396], [-2.882, 3.333, -14.783], [-4.506, 14.571, -14.784], [-2.013, 9.807, -14.771], [0.34, 4.95, -14.765], [-5.244, 8.172, -14.7], [-4.0, 5.651, -14.003], [-0.805, 7.285, -14.001], [2.405, 8.85, -13.963], [-6.451, 10.448, -13.875], [-3.218, 12.075, -13.916], [-1.263, 4.103, -12.862], [-6.922, 7.21, -12.854], [-3.451, 8.903, -12.802], [-0.369, 10.449, -12.735], [1.954, 5.666, -12.742], [0.763, 8.013, -12.013], [-2.476, 6.508, -12.01], [-1.468, 12.908, -11.982], [-4.727, 11.062, -11.859], [-0.061, 1.591, -11.816], [-4.278, 14.244, -10.883], [0.29, 4.67, -10.797], [1.614, 10.07, -10.464], [-1.674, 10.022, -10.21], [-6.405, 10.521, -10.108], [-2.147, 13.896, -9.784], [-1.634, 5.928, -9.776], [1.793, 6.041, -9.475], [-5.95, 8.163, -8.781], [-1.91, 8.073, -8.593], [-2.075, 3.875, -8.545], [1.96, 8.272, -8.563], [-2.027, 11.861, -8.481], [-5.973, 12.0, -8.185], [-7.976, 8.07, -7.236], [-3.992, 8.039, -7.226], [-0.004, 12.033, -7.087], [0.009, 8.097, -7.066], [-0.095, 3.981, -7.035], [-3.928, 11.986, -6.937], [-0.002, 1.96, -5.666], [-0.009, 6.044, -5.679], [-0.006, 10.065, -5.628], [-4.021, 6.051, -5.723], [-3.998, 9.943, -5.642], [-3.99, 14.107, -5.708], [-2.007, 14.048, -4.257], [-6.021, 10.034, -4.257], [2.007, 6.021, -4.257], [-2.007, 2.007, -4.257], [-2.007, 6.021, -4.257], [-2.007, 10.034, -4.257], [-6.021, 8.028, -2.838], [2.007, 4.014, -2.838], [2.007, 8.028, -2.838], [-2.007, 4.014, -2.838], [-2.007, 8.028, -2.838], [-2.007, 12.041, -2.838], [-4.014, 4.014, -1.419], [-4.014, 8.028, -1.419], [-4.014, 12.041, -1.419], [0.0, 0.0, -1.419], [0.0, 4.014, -1.419], [0.0, 8.028, -1.419], [-4.014, 6.021, 0.0], [-4.014, 10.034, 0.0], [-4.014, 14.048, 0.0], [0.0, 2.007, 0.0], [0.0, 6.021, 0.0], [0.0, 10.034, 0.0], [2.007, 10.034, 1.419], [-2.007, 6.021, 1.419], [-2.007, 10.034, 1.419], [-6.021, 6.021, 1.419], [-6.021, 10.034, 1.419], [2.007, 6.021, 1.419], [-2.007, 4.014, 2.838], [-2.007, 8.028, 2.838], [-2.007, 12.041, 2.838], [-6.021, 8.028, 2.838], [2.007, 4.014, 2.838], [2.007, 8.028, 2.838], [0.0, 0.0, 4.257], [0.0, 4.014, 4.257], [0.0, 8.028, 4.257], [-4.014, 4.014, 4.257], [-4.014, 8.028, 4.257], [-4.014, 12.041, 4.257], [-0.033, 1.991, 5.663], [0.046, 6.049, 5.673], [-0.009, 10.021, 5.662], [-4.024, 6.039, 5.666], [-3.975, 10.029, 5.693], [-4.018, 14.038, 5.728], [-6.036, 10.01, 7.025], [-1.984, 6.195, 7.028], [1.972, 10.034, 7.099], [-1.984, 14.007, 7.132], [-1.956, 10.001, 7.144], [2.0, 6.002, 7.187], [-2.155, 4.172, 8.277], [-5.807, 8.06, 8.518], [1.786, 3.875, 8.538], [-2.043, 11.975, 8.557], [1.969, 8.051, 8.584], [-1.913, 8.062, 8.677], [-7.868, 7.917, 9.685], [-4.179, 11.831, 9.85], [-0.37, 3.858, 9.874], [-4.008, 4.081, 9.947], [-3.894, 8.287, 10.113], [-2.476, 2.424, 10.937], [-4.189, 13.92, 10.97], [-1.156, 7.877, 11.156], [1.795, 7.793, 11.33], [-4.094, 6.131, 11.473], [0.085, 5.535, 11.578], [-4.43, 10.388, 11.923], [0.24, 0.844, 12.074], [-1.371, 11.921, 12.185], [-0.881, 3.234, 12.947], [-2.494, 14.453, 12.98], [2.385, 4.878, 12.985], [-0.046, 9.721, 13.074], [-3.316, 8.134, 13.032], [-0.44, 6.618, 14.0], [-6.1, 9.727, 14.002], [-3.699, 4.932, 14.108], [-2.923, 11.312, 14.151], [2.69, 8.138, 14.216], [0.792, 3.975, 14.911], [-4.05, 13.646, 14.961], [-4.879, 7.239, 14.948], [-2.442, 2.462, 14.976], [-1.654, 8.862, 14.979], [-1.455, 4.589, 15.492], [1.681, 6.111, 15.559], [-7.118, 7.747, 15.584], [-0.699, 10.976, 15.62], [-3.93, 9.333, 15.604], [-2.674, 6.866, 16.457], [-5.077, 11.674, 16.478], [0.54, 8.471, 16.495], [-1.86, 13.288, 16.489], [-0.248, 2.055, 16.471], [-3.044, 3.68, 17.549], [-5.481, 8.458, 17.572], [0.14, 5.252, 17.564], [-2.27, 10.084, 17.58], [3.34, 6.854, 17.561], [-4.314, 6.157, 18.463], [1.309, 2.937, 18.458], [-1.114, 7.758, 18.456], [-3.504, 12.57, 18.463], [2.103, 9.373, 18.458], [-2.045, 5.63, 19.078], [-4.45, 10.44, 19.091], [1.162, 7.233, 19.071], [-1.225, 12.046, 19.089], [0.359, 0.798, 19.07], [-3.302, 8.115, 19.978], [2.332, 4.919, 19.953], [-0.081, 9.736, 19.963], [-6.497, 6.517, 19.978], [-0.875, 3.317, 19.948], [-3.682, 4.909, 21.084], [-6.108, 9.716, 21.048], [-0.49, 6.53, 21.049], [-2.881, 11.34, 21.077], [2.721, 8.123, 21.044]]}}], "notes_on_the_results": {"notes": ["in cell 1 the two interfaces together are rich in the semiconductor's anions, as the search could choose among a face's endings and add atoms; a real contact with fewer to draw on could have another barrier", "the search could add or remove atoms at the chemical potentials given, as if from a reservoir, and the interface energy includes what that gained; had the two crystals been their only source, with pure elements left over, the same cells would give 2.36 J/m², or less if those elements reacted in turn"]}, "run_times": ["structure search with the learned potential PET-MAD, 3 runs (124 to 175 atoms): 656 to 935 s each on 16 vCPUs (AMD EPYC).", "r²SCAN relaxation in our DFT code (175 atoms): 285 s on 16 vCPUs (Intel Xeon).", "r²SCAN single point in our DFT code (175 atoms): 1,007 s on 60 vCPUs (Intel Xeon)."]}